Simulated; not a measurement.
{"formula": "Ba2(NO3)(OH)3", "space_group": "P-62m", "property": "surface energy and band edges", "of": {"face": "(1 1 -2 1)", "terminations": ["O, with Ba2N at 0.93 Å beneath it as cut", "O, with O2H2 at 0.54 Å beneath it as cut"]}, "method": {"name": "r²SCAN on a slab", "program": "dft"}, "notes": ["The cut breaks 16.1 Ba–O (2.79 to 2.99 Å) bonds per nm², for the two new faces together.", "The slab's two sides differ, so its energy and stress are their means, and any pair of numbers is in the order of the terminations.", "The slab is bare and stoichiometric. A learned potential (PET-OMat) chose its cut.", "The remaining notes are on the crystal's structure and ground state.", "The gap in r²SCAN is typically 20 to 30% too narrow, by our tests."], "caution": "Some of these results are doubtful; see the notes after them.", "values": {"mean_surface_energy_J_per_m2": null, "ionisation_energy_eV": null, "electron_affinity_eV": null}, "structure": {"cell": {"a": 6.94, "c": 3.809}, "sites": [["Ba", "2c", "1/3", "2/3", 0], ["N", "1a", 0, 0, 0], ["H", "3g", 0.3092, 0, 0.5], ["O", "3f", 0.8194, 0, 0], ["O", "3g", 0.4484, 0, 0.5]], "relaxed_in": "r²SCAN", "starting_structure": "a measured one from the Crystallography Open Database", "slab": {"atoms": 72, "thickness_A": 15.4, "surface_cell": {"a": 7.92, "b": 7.92, "gamma": 98.8}}}, "ground_state": {"method": "r²SCAN", "program": "dft", "energy_above_hull_meV_per_atom": 0, "magnetic_order": "none"}, "notes_on_the_results": {"notes": ["Those differ slightly, which adds to the error of any difference between the runs, and can by itself fail a check.", "As cut, the slab has an electric field inside, from a polar cut or from charge that passes between its sides, and it wasn't relaxed. Another termination of this face needn't have one. Such a field tilts a slab's levels, and makes its energy depend on its thickness. So its figures are unreliable, and none is given as a value."], "on_the_method": {"known_error": "None applies, since it gives no value."}}, "run_times": {"this_property": ["The learned potential PET-OMat, first guess at the structure, which DFT may not use (12 atoms): 9 s on 4 vCPUs (AMD EPYC).", "The learned potential PET-OMat, screening and relaxations of candidate slabs, 4 runs (at most 128 atoms): from 2.8 min (1 face) to 10 min (12 faces) on 16 vCPUs (AMD EPYC), summing to 22 min.", "r²SCAN single point, 17 runs: from 11 s (24 atoms, 66 k-points) to 5.2 min (108 atoms, 42 k-points, cell with vacuum) on 16 vCPUs (AMD EPYC), summing to 25 min.", "r²SCAN single point, 8 runs: from 10 s (12 atoms, 90 k-points) to 3.0 min (12 atoms, 1,344 k-points) on 4 vCPUs (AMD EPYC), summing to 7.5 min.", "r²SCAN single point, 2 runs (72 atoms, cell with vacuum): 90 s (9 k-points) and 8.6 min (56 k-points) on 16 vCPUs (AMD EPYC).", "r²SCAN relaxation in a fixed cell, 4 runs (cell with vacuum): from 69 s (120 atoms, 3 k-points, 10 steps) to 3.0 min (144 atoms, 6 k-points, 9 steps) on 16 vCPUs (AMD EPYC), summing to 9.2 min.", "r²SCAN single point with band energies, 2 runs (6 k-points, cell with vacuum): 3.0 min (144 atoms, bands at 17 k-points) and 3.6 min (192 atoms, bands at 10 k-points) on 16 vCPUs (AMD EPYC).", "r²SCAN single point with band energies, 2 runs (12 atoms, bands at 1 k-point): 5 s (45 k-points) and 6 s (54 k-points) on 4 vCPUs (AMD EPYC).", "HSE06 single point with band energies (12 atoms, 45 k-points, bands at 2 k-points): 15 s on 16 vCPUs (AMD EPYC).", "HSE06 single point, 2 runs (2 k-points, cell with vacuum): 67 s (96 atoms) and 2.0 min (120 atoms) on 16 vCPUs (AMD EPYC).", "Together these used 21 vCPU-hours.", "These runs were for 7 cuts of its faces together."]}}